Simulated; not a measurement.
{"formula": "Pb2ZrTiO6", "space_group": "P4mm", "property": "Raman spectrum", "method": {"name": "harmonic modes at Γ, from force constants, Born charges and Raman tensors by perturbation theory in r²SCAN, with Placzek's formula for a powder's areas at 532 nm and 300 K, off resonance", "program": "The DFT code, with our own scripts for the modes, their symmetries and their areas", "known_error": "In our tests on 40 insulators, half of 110 measured Raman lines were met within 1.4%, and nine in ten within 7%; the line of largest area was the one that is measured strongest in 8 of 10 crystals (whose spectra we took from memory), and no efficiency was set against a measured one."}, "notes": ["Strongest means of largest area. Widths aren't calculated, and a narrow line may stand taller.", "Only a few kinds of bond are examined in naming a mode's motion, so it may also stretch others.", "The vibrations are calculated without spin–orbit coupling, which can shift them with such heavy atoms.", "The remaining notes are on the crystal's structure and ground state.", "The gap in r²SCAN is typically 20 to 30% too narrow, by our tests.", "With spin–orbit coupling a gap in r²SCAN is usually too narrow, so it needn't be nearer the real one than the gap without."], "structure": {"cell": {"a": 5.646, "c": 4.325}, "sites": [["Pb", "2c", 0.5, 0, 0], ["Zr", "1a", 0, 0, 0.4383], ["Ti", "1b", 0.5, 0.5, 0.4484], ["O", "1a", 0, 0, 0.8945], ["O", "1b", 0.5, 0.5, 0.8512], ["O", "4d", 0.2583, 0.2583, 0.3533]], "relaxed_in": "r²SCAN", "starting_structure": "a calculated one from the Materials Project"}, "values": {"lines_allowed_by_symmetry": 18, "strongest_line_cm-1": 52, "strongest_line_percent_of_area": 28, "strongest_line_efficiency_1e-9_per_cm_per_sr": 880, "total_efficiency_1e-9_per_cm_per_sr": 3200, "lines": [{"frequency_cm-1": 44, "symmetry": "E", "area_percent_of_strongest": null, "kinetic_energy_and_motion": "Pb 93%"}, {"frequency_cm-1": 52, "symmetry": "E", "area_percent_of_strongest": 100, "kinetic_energy_and_motion": "O 47%, Pb 34%"}, {"frequency_cm-1": 79, "symmetry": "B1", "area_percent_of_strongest": "<1", "kinetic_energy_and_motion": "Pb 100%"}, {"frequency_cm-1": 153, "symmetry": "A1", "area_percent_of_strongest": 50, "kinetic_energy_and_motion": "Pb 36%, Zr 33%, O 24%"}, {"frequency_cm-1": 193, "symmetry": "E", "area_percent_of_strongest": "<1", "kinetic_energy_and_motion": "O 88%"}, {"frequency_cm-1": 194, "symmetry": "A1", "area_percent_of_strongest": 17, "kinetic_energy_and_motion": "Zr 43%, Ti 30%, O 27%"}, {"frequency_cm-1": 221, "symmetry": "E", "area_percent_of_strongest": 35, "kinetic_energy_and_motion": "Zr 44%, O 42%"}, {"frequency_cm-1": 248, "symmetry": "E", "area_percent_of_strongest": 21, "kinetic_energy_and_motion": "O 99%"}, {"frequency_cm-1": 279, "symmetry": "B2", "area_percent_of_strongest": 32, "kinetic_energy_and_motion": "O 100%; bends TiO₅ groups"}, {"frequency_cm-1": 292, "symmetry": "E", "area_percent_of_strongest": 5, "kinetic_energy_and_motion": "O 93%; bends TiO₅ groups"}, {"frequency_cm-1": 355, "symmetry": "A1", "area_percent_of_strongest": 2, "kinetic_energy_and_motion": "O 62%, Ti 34%; bends TiO₅ groups"}, {"frequency_cm-1": 375, "symmetry": "E", "area_percent_of_strongest": 9, "kinetic_energy_and_motion": "Ti 62%, Zr 18%, O 16%"}, {"frequency_cm-1": 449, "symmetry": "B1", "area_percent_of_strongest": "<1", "kinetic_energy_and_motion": "O 100%; bends TiO₅ groups"}, {"frequency_cm-1": 505, "symmetry": "B2", "area_percent_of_strongest": 1, "kinetic_energy_and_motion": "O 100%; stretches Ti–O antisymmetrically"}, {"frequency_cm-1": 521, "symmetry": "E", "area_percent_of_strongest": 47, "kinetic_energy_and_motion": "O 97%; stretches Ti–O antisymmetrically"}, {"frequency_cm-1": 535, "symmetry": "A1", "area_percent_of_strongest": 16, "kinetic_energy_and_motion": "O 94%; stretches Zr–O"}, {"frequency_cm-1": 712, "symmetry": "A1", "area_percent_of_strongest": 13, "kinetic_energy_and_motion": "O 79%, Ti 21%; stretches Ti–O antisymmetrically"}, {"frequency_cm-1": 769, "symmetry": "A1", "area_percent_of_strongest": 10, "kinetic_energy_and_motion": "O 99%; stretches Ti–O symmetrically"}], "optical_modes_by_where_symmetry_allows_them": {"Raman": "2B1 + 2B2", "Raman and infrared": "6A1 + 8E", "neither Raman nor infrared": "A2"}, "mean_electronic_permittivity": 5.77}, "measured": ["Measured on PbZr0.5Ti0.5O3 (perovskite, P4mm): electronic permittivity 5.64 (film, spectroscopic ellipsometry)."], "ground_state": {"method": "r²SCAN", "program": "dft", "energy_above_hull_meV_per_atom": 21, "magnetic_order": "none"}, "notes_on_the_results": {"notes": ["Its lines under 50 cm⁻¹ aren't counted among the strongest, in the shares or in the efficiencies. They lie close to the laser's own line, and their areas go nearly as the inverse square of an unsure frequency. As calculated, and in percent of the strongest line above 50 cm⁻¹, the area is 5 at 44 cm⁻¹.", "For the three strongest lines above 50 cm⁻¹, the sites with at least 15% of the kinetic energy are: Pb (34%) and O3 (24%) in the E line at 52 cm⁻¹; Pb (36%) and Zr (33%) in the A1 line at 153 cm⁻¹; O3 (95%) in the E line at 521 cm⁻¹. An element's sites are numbered in the structure's order.", "Polar modes are given at their transverse frequencies, with only the Raman area that is scattered within about 15 cm⁻¹ of those. Their longitudinal and oblique waves scatter at other frequencies, up to 809 cm⁻¹, and are left out of the lines, the total and the shares.", "A separate calculation of its harmonic spectrum, by frozen waves, found no imaginary mode at its own wavevectors.", "The remaining notes are on the crystal's structure and ground state.", "The crystal's relaxation began in space group P1 with 10 atoms in the primitive cell, and ended within 0.03 Å of the higher symmetry of space group P4mm."]}, "run_times": {"this_property": ["r²SCAN DFPT Γ-point phonons, permittivity and Born charges with their ground state (10 atoms, 64 k-points, further k-points of its own for the field's response): 40 s on 16 vCPUs (AMD EPYC).", "r²SCAN DFPT Γ-point phonons with their ground state (10 atoms, 250 k-points): 55 s on 16 vCPUs (AMD EPYC).", "r²SCAN DFPT Raman tensors and χ⁽²⁾ with their ground state (10 atoms, 36 k-points, 175-point k-mesh for the density and further k-points of its own for the field's response): 1.9 min on 16 vCPUs (AMD EPYC).", "Together these used 56 vCPU-minutes."]}}